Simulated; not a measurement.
{"series": "Wet etching of Si(OH)₃–CH₃, with 4 further water molecules", "what_changes": "the etchant", "about": "These values are gathered from the members' own records, and the series may have further members that aren't given here. A pair of members is compared in the methods that have both. The methods disagree on it if two put it in opposite orders, each by more than any stated margin, and it's otherwise too close to tell if one is within that margin. Signs are counted likewise. A percentage is null where the mean size is within the margin. Agreement between methods doesn't show that they're right.", "quantities": [{"quantity": "the free-energy barrier at 25 °C, in kJ/mol, as the largest rise from the separate reactants, their complex or an intermediate", "methods_and_checks": ["Each cluster is a free molecule, whose name gives the bond that breaks after a dash, or as atoms 1 and 2 of its SMILES, and one step's rate isn't a film's etch rate. The functionals' values are def2-TZVPD single points by PySCF 2.15.1, in SMD water unless another continuum is named, on B3LYP-D4's structures, which a learned potential proposed, and with B3LYP-D4's vibrations. Any CCSD(T) is Psi4 1.11's DLPNO, with MP2's correction to the basis limit and ωB97M-V's solvation. The separate reactants are the cluster alone, and the etchant with its waters, each at 1 mol/L but for water, which is pure. Every method's barrier is along the path whose top is the lowest found by ωB97M-V, though it may start from a minimum beside that path, and every method's highest free energy is on that same path, which needn't be the lowest by the other methods. These calculations missed their check against measurements. ωB97M-V's barriers are 13 kJ/mol (17%) off on average for molecules in water, and order 49 of 53 clearly different pairs rightly, but its differences are about as far off as the measured ones are large. Against films' etch rates it's 27 kJ/mol (30%) off for Si, Ge and their compounds, and 44 (54%) too low for metals' oxides. It orders only 24 of 35 clear pairs of films rightly, and wrongly makes nitride faster than silica in dilute HF, and Ge slower than Si in H₂O₂.", {"for": ["OH⁻", "H₃O⁺ (hydrolysis)"], "about": "Water's own path also runs in such a bath, so a barrier above water's doesn't mean that this etchant slows the step."}, {"for": ["H₃O⁺ (hydrolysis)"], "about": "H₃O⁺ has to stay beside the bond, and one of its own few waters attacks, so its barrier is probably higher than in a bath. "}], "members": [{"member": "water", "note": "Direct.", "ωB97M-V": 207.3, "PBE0-D3(BJ)": 196.3, "r²SCAN-D4": 183.6, "LC-ωPBE-D3(BJ)": 212.0, "CCSD(T)": 219.0, "ωB97M-V in C-PCM": 213.4}, {"member": "OH⁻", "note": "Associative. Its record lists a doubt.", "ωB97M-V": 133.6, "PBE0-D3(BJ)": 137.9, "r²SCAN-D4": 137.8, "LC-ωPBE-D3(BJ)": 148.5, "CCSD(T)": 135.9, "ωB97M-V in C-PCM": 128.0}, {"member": "H₃O⁺ (hydrolysis)", "note": "Dissociative. Its record lists a doubt.", "ωB97M-V": 167.6, "PBE0-D3(BJ)": 159.9, "r²SCAN-D4": 151.4, "LC-ωPBE-D3(BJ)": 169.0, "CCSD(T)": 175.5, "ωB97M-V in C-PCM": 165.4}, {"member": "HF", "note": "Associative.", "ωB97M-V": 167.6, "PBE0-D3(BJ)": 167.0, "r²SCAN-D4": 150.8, "LC-ωPBE-D3(BJ)": 171.8, "CCSD(T)": 176.9, "ωB97M-V in C-PCM": 172.3}, {"member": "F⁻", "note": "Associative.", "ωB97M-V": 176.7, "PBE0-D3(BJ)": 172.1, "r²SCAN-D4": 159.5, "LC-ωPBE-D3(BJ)": 192.4, "CCSD(T)": 180.6, "ωB97M-V in C-PCM": 167.1}, {"member": "HF₂⁻", "note": "Associative.", "ωB97M-V": 161.1, "PBE0-D3(BJ)": 160.8, "r²SCAN-D4": 142.8, "LC-ωPBE-D3(BJ)": 172.5, "CCSD(T)": 171.0, "ωB97M-V in C-PCM": 156.4}], "agreement": {"margin": 4.0, "all methods": {"on_each_member's_sign": {"agree": 6, "disagree": 0}, "on_each_pair's_order": {"agree": 10, "disagree": 1, "too_close_to_tell": 4}}, "PBE0-D3(BJ) against ωB97M-V": {"on_each_member's_sign": {"agree": 6, "disagree": 0}, "on_each_pair's_order": {"agree": 13, "disagree": 0, "too_close_to_tell": 2}, "mean_difference": -3.32, "mean_absolute_difference_as_percent_of_the_mean_size": 2.8, "mean_absolute_difference_in_changes_between_members_as_percent_of_their_mean_size": 24.7}, "r²SCAN-D4 against ωB97M-V": {"on_each_member's_sign": {"agree": 6, "disagree": 0}, "on_each_pair's_order": {"agree": 14, "disagree": 0, "too_close_to_tell": 1}, "mean_difference": -14.7, "mean_absolute_difference_as_percent_of_the_mean_size": 9.5, "mean_absolute_difference_in_changes_between_members_as_percent_of_their_mean_size": 35.2}, "LC-ωPBE-D3(BJ) against ωB97M-V": {"on_each_member's_sign": {"agree": 6, "disagree": 0}, "on_each_pair's_order": {"agree": 12, "disagree": 0, "too_close_to_tell": 3}, "mean_difference": 8.72, "mean_absolute_difference_as_percent_of_the_mean_size": 5.2, "mean_absolute_difference_in_changes_between_members_as_percent_of_their_mean_size": 26.6}, "CCSD(T) against ωB97M-V": {"on_each_member's_sign": {"agree": 6, "disagree": 0}, "on_each_pair's_order": {"agree": 13, "disagree": 0, "too_close_to_tell": 2}, "mean_difference": 7.5, "mean_absolute_difference_as_percent_of_the_mean_size": 4.4, "mean_absolute_difference_in_changes_between_members_as_percent_of_their_mean_size": 16.0}, "ωB97M-V in C-PCM against ωB97M-V": {"on_each_member's_sign": {"agree": 6, "disagree": 0}, "on_each_pair's_order": {"agree": 12, "disagree": 1, "too_close_to_tell": 2}, "mean_difference": -1.88, "mean_absolute_difference_as_percent_of_the_mean_size": 3.2, "mean_absolute_difference_in_changes_between_members_as_percent_of_their_mean_size": 26.9}}}, {"quantity": "the path's highest free energy above the separate reactants at 25 °C, in kJ/mol", "methods_and_checks": ["Each cluster is a free molecule, whose name gives the bond that breaks after a dash, or as atoms 1 and 2 of its SMILES, and one step's rate isn't a film's etch rate. The functionals' values are def2-TZVPD single points by PySCF 2.15.1, in SMD water unless another continuum is named, on B3LYP-D4's structures, which a learned potential proposed, and with B3LYP-D4's vibrations. Any CCSD(T) is Psi4 1.11's DLPNO, with MP2's correction to the basis limit and ωB97M-V's solvation. The separate reactants are the cluster alone, and the etchant with its waters, each at 1 mol/L but for water, which is pure. Every method's barrier is along the path whose top is the lowest found by ωB97M-V, though it may start from a minimum beside that path, and every method's highest free energy is on that same path, which needn't be the lowest by the other methods. These calculations missed their check against measurements. ωB97M-V's barriers are 13 kJ/mol (17%) off on average for molecules in water, and order 49 of 53 clearly different pairs rightly, but its differences are about as far off as the measured ones are large. Against films' etch rates it's 27 kJ/mol (30%) off for Si, Ge and their compounds, and 44 (54%) too low for metals' oxides. It orders only 24 of 35 clear pairs of films rightly, and wrongly makes nitride faster than silica in dilute HF, and Ge slower than Si in H₂O₂.", {"for": ["OH⁻", "H₃O⁺ (hydrolysis)"], "about": "Water's own path also runs in such a bath, so a barrier above water's doesn't mean that this etchant slows the step."}, {"for": ["H₃O⁺ (hydrolysis)"], "about": "H₃O⁺ has to stay beside the bond, and one of its own few waters attacks, so its barrier is probably higher than in a bath. "}], "members": [{"member": "water", "ωB97M-V": 207.3, "PBE0-D3(BJ)": 196.3, "r²SCAN-D4": 183.6, "LC-ωPBE-D3(BJ)": 212.0, "CCSD(T)": 219.0, "ωB97M-V in C-PCM": 213.4}, {"member": "OH⁻", "ωB97M-V": 130.0, "PBE0-D3(BJ)": 131.3, "r²SCAN-D4": 129.0, "LC-ωPBE-D3(BJ)": 148.5, "CCSD(T)": 134.1, "ωB97M-V in C-PCM": 117.5}, {"member": "H₃O⁺ (hydrolysis)", "ωB97M-V": 167.6, "PBE0-D3(BJ)": 159.9, "r²SCAN-D4": 151.4, "LC-ωPBE-D3(BJ)": 169.0, "CCSD(T)": 175.5, "ωB97M-V in C-PCM": 165.4}, {"member": "HF", "ωB97M-V": 167.6, "PBE0-D3(BJ)": 167.0, "r²SCAN-D4": 150.8, "LC-ωPBE-D3(BJ)": 171.8, "CCSD(T)": 176.9, "ωB97M-V in C-PCM": 172.3}, {"member": "F⁻", "ωB97M-V": 176.7, "PBE0-D3(BJ)": 172.1, "r²SCAN-D4": 159.5, "LC-ωPBE-D3(BJ)": 192.4, "CCSD(T)": 180.6, "ωB97M-V in C-PCM": 167.1}, {"member": "HF₂⁻", "ωB97M-V": 161.1, "PBE0-D3(BJ)": 160.8, "r²SCAN-D4": 142.8, "LC-ωPBE-D3(BJ)": 172.5, "CCSD(T)": 171.0, "ωB97M-V in C-PCM": 156.4}], "agreement": {"margin": 4.0, "all methods": {"on_each_member's_sign": {"agree": 6, "disagree": 0}, "on_each_pair's_order": {"agree": 10, "disagree": 1, "too_close_to_tell": 4}}, "PBE0-D3(BJ) against ωB97M-V": {"on_each_member's_sign": {"agree": 6, "disagree": 0}, "on_each_pair's_order": {"agree": 13, "disagree": 0, "too_close_to_tell": 2}, "mean_difference": -3.82, "mean_absolute_difference_as_percent_of_the_mean_size": 2.5, "mean_absolute_difference_in_changes_between_members_as_percent_of_their_mean_size": 20.2}, "r²SCAN-D4 against ωB97M-V": {"on_each_member's_sign": {"agree": 6, "disagree": 0}, "on_each_pair's_order": {"agree": 14, "disagree": 0, "too_close_to_tell": 1}, "mean_difference": -15.5, "mean_absolute_difference_as_percent_of_the_mean_size": 9.2, "mean_absolute_difference_in_changes_between_members_as_percent_of_their_mean_size": 27.7}, "LC-ωPBE-D3(BJ) against ωB97M-V": {"on_each_member's_sign": {"agree": 6, "disagree": 0}, "on_each_pair's_order": {"agree": 12, "disagree": 0, "too_close_to_tell": 3}, "mean_difference": 9.32, "mean_absolute_difference_as_percent_of_the_mean_size": 5.5, "mean_absolute_difference_in_changes_between_members_as_percent_of_their_mean_size": 29.2}, "CCSD(T) against ωB97M-V": {"on_each_member's_sign": {"agree": 6, "disagree": 0}, "on_each_pair's_order": {"agree": 13, "disagree": 0, "too_close_to_tell": 2}, "mean_difference": 7.8, "mean_absolute_difference_as_percent_of_the_mean_size": 4.6, "mean_absolute_difference_in_changes_between_members_as_percent_of_their_mean_size": 13.3}, "ωB97M-V in C-PCM against ωB97M-V": {"on_each_member's_sign": {"agree": 6, "disagree": 0}, "on_each_pair's_order": {"agree": 12, "disagree": 1, "too_close_to_tell": 2}, "mean_difference": -3.03, "mean_absolute_difference_as_percent_of_the_mean_size": 3.9, "mean_absolute_difference_in_changes_between_members_as_percent_of_their_mean_size": 31.9}}}, {"quantity": "the free energy of the whole reaction with the neutral reagent, between separate molecules with no explicit water at 25 °C, in kJ/mol", "methods_and_checks": ["Each cluster is a free molecule, whose name gives the bond that breaks after a dash, or as atoms 1 and 2 of its SMILES, and one step's rate isn't a film's etch rate. The functionals' values are def2-TZVPD single points by PySCF 2.15.1, in SMD water unless another continuum is named, on B3LYP-D4's structures, which a learned potential proposed, and with B3LYP-D4's vibrations. Any CCSD(T) is Psi4 1.11's DLPNO, with MP2's correction to the basis limit and ωB97M-V's solvation. The separate reactants are the cluster alone, and the etchant with its waters, each at 1 mol/L but for water, which is pure.", "Against eight measured equilibria, ωB97M-V's net reactions are 28 kJ/mol (109%) too favourable for the four in which HF replaces a borate's OH, and 6 (47%) off on average for the rest.", {"for": ["HF"], "about": "Against the NBS tables (Wagman et al., J. Phys. Chem. Ref. Data 11, Suppl. 2, 1982), ωB97M-V in SMD hydrates a lone HF 14 kJ/mol (43%) too weakly, and a water 4 kJ/mol (16%) too strongly, which by itself makes the side with HF too high."}], "members": [{"member": "water", "ωB97M-V": -99.2, "PBE0-D3(BJ)": -93.7, "r²SCAN-D4": -103.7, "LC-ωPBE-D3(BJ)": -94.5, "CCSD(T)": -100.1, "ωB97M-V in C-PCM": -107.6}, {"member": "HF", "ωB97M-V": -133.4, "PBE0-D3(BJ)": -126.5, "r²SCAN-D4": -139.9, "LC-ωPBE-D3(BJ)": -127.5, "CCSD(T)": -135.2, "ωB97M-V in C-PCM": -139.3}], "agreement": {"margin": 4.0, "all methods": {"on_each_member's_sign": {"agree": 2, "disagree": 0}, "on_each_pair's_order": {"agree": 1, "disagree": 0}}, "PBE0-D3(BJ) against ωB97M-V": {"on_each_member's_sign": {"agree": 2, "disagree": 0}, "on_each_pair's_order": {"agree": 1, "disagree": 0}, "mean_difference": 6.2, "mean_absolute_difference_as_percent_of_the_mean_size": 5.3, "mean_absolute_difference_in_changes_between_members_as_percent_of_their_mean_size": 4.1}, "r²SCAN-D4 against ωB97M-V": {"on_each_member's_sign": {"agree": 2, "disagree": 0}, "on_each_pair's_order": {"agree": 1, "disagree": 0}, "mean_difference": -5.5, "mean_absolute_difference_as_percent_of_the_mean_size": 4.7, "mean_absolute_difference_in_changes_between_members_as_percent_of_their_mean_size": 5.8}, "LC-ωPBE-D3(BJ) against ωB97M-V": {"on_each_member's_sign": {"agree": 2, "disagree": 0}, "on_each_pair's_order": {"agree": 1, "disagree": 0}, "mean_difference": 5.3, "mean_absolute_difference_as_percent_of_the_mean_size": 4.6, "mean_absolute_difference_in_changes_between_members_as_percent_of_their_mean_size": 3.5}, "CCSD(T) against ωB97M-V": {"on_each_member's_sign": {"agree": 2, "disagree": 0}, "on_each_pair's_order": {"agree": 1, "disagree": 0}, "mean_difference": -1.35, "mean_absolute_difference_as_percent_of_the_mean_size": 1.2, "mean_absolute_difference_in_changes_between_members_as_percent_of_their_mean_size": 2.6}, "ωB97M-V in C-PCM against ωB97M-V": {"on_each_member's_sign": {"agree": 2, "disagree": 0}, "on_each_pair's_order": {"agree": 1, "disagree": 0}, "mean_difference": -7.15, "mean_absolute_difference_as_percent_of_the_mean_size": 6.1, "mean_absolute_difference_in_changes_between_members_as_percent_of_their_mean_size": 7.3}}}]}